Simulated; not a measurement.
{"step": "CH3OH* → CH2OH* + H*", "covered_by": "N(CH3)2*, 5 in the cell, or 4.5 a nm²", "face": "Mo(110)", "about": "Part of a network of reactions for the thermal atomic layer deposition of Mo on itself. The slab was cut from the crystal at rev-vdW-DF2's lattice (a = 3.149 Å), and is 6.7 Å thick, with its lowest 50% of atoms held. In rev-vdW-DF2's tests of this slab with Cl, CO and an adatom, a finer k-mesh than the energies' moved an energy of adsorption by up to 0.03 eV (1.5%), a wider cell (where the site was the same) by 0.02 eV (0.8%), and more held layers by 0.02 eV (0.9%), where the percentages are of those energies' mean size. ", "method": "Plane-wave PAW DFT in our DFT code. rev-vdW-DF2 made the structures and vibrations, from starts that learned potentials proposed, and r²SCAN+rVV10, optB88-vdW and RPBE are single points on those structures. optB88-vdW is close kin to rev-vdW-DF2, so their agreement shows little. RPBE has no dispersion, so it binds large fragments too weakly, to the slab and to each other. A star marks what is adsorbed. Energies are electronic, with no zero-point energy unless they say so. PET-MAD ran with D3 dispersion. The slab is Mo64, with its lowest 32 atoms held, in a cell of 1.12 nm² by 25 Å, with a dipole correction. Its k-mesh is 2×2 shifted for structures and 3×3 for energies, which are extrapolated from a Gaussian smearing of 0.2 eV. Each energy had a search for lower electronic states. rev-vdW-DF2's also tested for a magnet, and the other methods have spin only where it found one. In a bond or a structure the slab's atoms are marked (s) and the layer's (l), and z is from the slab's highest atom under the layer alone. Atoms count as bonded within 1.22 times the sum of their covalent radii plus 0.1 Å, and hollows of different stacking aren't told apart. Wavenumbers are with the slab held still, so by the reduced mass the stretch of a bond to one of its atoms is too low, by up to about half where that atom is much the lighter. The layer is held still too, so the stretch of a heavy atom's bond to one of its light atoms can be several times too low. The layer's copies are spectators, and whatever the equation names is added to them. Every structure has that same count, which stay whole on the slab but are arranged anew, and its energy is taken against the layer alone, as its own search arranged it, which needn't be the lowest way. What is added can squeeze the spectators into the rest of a small cell, which can cost more than on a wide face at this coverage. Only a metal atom that is added, bare or in a complex, may bond to spectators, and not if one of its ligands is their like. Any other bond to one counts as another species, and so as another step. Whether such a layer would form, or last at a process's temperature, isn't tested here. Each reactant and product is at its lowest found, in a cell of its own with the whole layer.", "the_layer_alone_in_rev-vdW-DF2": {"copies_by_their_bonds": {"N to 2 Mo": 3, "H to 1 Mo; N to 2 Mo": 2}}, "search": "The learned potential PET-MAD began 18 scans and 40 guesses with the bonds half made, tried tops in 64 further arrangements of the spectators, and refined the lowest. DFT tried 3 of its lowest paths, and a lower one may exist. Moves between sites, of the spectators too, are taken to be faster than the step.", "known_errors": ["Against 15 barriers of small molecules on Ru, Rh, Ir and NiAl, derived from measurements (three are those of functionals that match molecular beams, one of them RPBE), the mean absolute error was 0.41 eV (46% of the mean size) in rev-vdW-DF2, 0.50 (55%) in r²SCAN+rVV10, 0.35 (39%) in optB88-vdW and 0.16 (18%) in RPBE. On average rev-vdW-DF2 put the 7 from the gas 0.56 eV (77%) too low, the 5 splittings on the surface 0.29 eV (31%) too low and the 3 recombinations 0.28 eV (22%) too high. In rev-vdW-DF2, 29 differences between them of over 0.2 eV (0.87 on average) were 58% off, and 86% had the right sign. So rev-vdW-DF2 missed our pass mark (0.2 eV and 25%, with differences under 50% off and 85% right in sign). RPBE met it. Trends between faces are barely tested. No measured case had a halogen, a precursor or a large ligand, or was on Mo or a silicide.", "That check is of clean faces. Among spectators only two values were checked, water's binding among O on Ru and CO's barrier to burning among O on Rh (with 0.44 of a layer, against the measured 0.5), and the mean absolute error was 0.18 eV (20% of the mean size) in rev-vdW-DF2, 0.33 (37%) in r²SCAN+rVV10, 0.18 (21%) in optB88-vdW and 0.27 (30%) in RPBE. These are too few for a pass.", "A lower arrangement may exist. A fragment that is no step's reactant has seldom had such a start.", "Of 161 random states and tops on covered faces, a search twice as long from another seed found one lower by over 0.1 eV for 29 (18%), by 1.12 eV at most, and only a higher one for 25. It found one for 1 of the 2 that had none.", "In 14 random cases with no spin in the narrower cells, VASP's r²SCAN+rVV10 gave the saddles' heights over their two ends within 0.008 eV of this program's on average (1.0% of their mean size), and 0.04 eV at worst."], "outcome": "The top is a saddle that was converged on DFT's forces, with a negative curvature along its mode. DFT relaxations from its two sides gave the structures before and after it. Those could stop at 0.05 eV/Å, so either may be a shelf and no true minimum.", "top_above_the_reactants_eV": {"covered": {"rev-vdW-DF2": 0.67, "r²SCAN+rVV10": 0.68, "optB88-vdW": 0.73, "RPBE": 1.06, "range": "0.39 eV, 50% of their mean size (0.06 eV without RPBE)"}, "clean": {"rev-vdW-DF2": 0.69, "r²SCAN+rVV10": 0.72, "optB88-vdW": 0.78, "RPBE": 0.91}}, "top_above_the_free_molecule_eV": {"covered": {"rev-vdW-DF2": 0.37, "r²SCAN+rVV10": 0.31, "optB88-vdW": 0.35, "RPBE": 1.28, "range": "0.97 eV, 168% of their mean size (0.06 eV without RPBE)", "signs": "agree"}, "clean": {"rev-vdW-DF2": -0.15, "r²SCAN+rVV10": -0.25, "optB88-vdW": -0.09, "RPBE": 0.63}}, "top_above_the_products_eV": {"covered": {"rev-vdW-DF2": 1.1, "r²SCAN+rVV10": 1.28, "optB88-vdW": 1.08, "RPBE": 0.64, "range": "0.64 eV, 62% of their mean size (0.20 eV without RPBE)"}, "clean": {"rev-vdW-DF2": 1.25, "r²SCAN+rVV10": 1.38, "optB88-vdW": 1.25, "RPBE": 1.17}}, "reaction_energy_eV": {"covered": {"rev-vdW-DF2": -0.44, "r²SCAN+rVV10": -0.6, "optB88-vdW": -0.34, "RPBE": 0.42, "range": "1.02 eV, 227% of their mean size (0.26 eV without RPBE)", "signs": "differ, but only by RPBE's"}, "clean": {"rev-vdW-DF2": -0.56, "r²SCAN+rVV10": -0.66, "optB88-vdW": -0.47, "RPBE": -0.26}}, "rise_of_the_top_from_the_clean_face_eV": {"rev-vdW-DF2": 0.51, "r²SCAN+rVV10": 0.56, "optB88-vdW": 0.45, "RPBE": 0.65, "range": "0.20 eV, 37% of their mean size (0.11 eV without RPBE)", "signs": "agree"}, "rates": {"about": "By transition-state theory, at kT/h over the highest in free energy of the top and the two sides, with no tunnelling, diffusion or count of equivalent paths. Where two fragments meet, a constant is per site, and is to be multiplied by both coverages. The adsorbate's atoms vibrate harmonically on a rigid slab, with imaginary modes and those under 50 cm⁻¹ raised to that, which understates the entropy of what is loosely bound. They leave out the layer's own vibrations and the entropy of its arrangements.", "°C": [200, 300, 400], "forward": {"rev-vdW-DF2_zero_point_change_to_the_top_eV": -0.24, "rev-vdW-DF2_prefactor_over_the_top_at_300_°C_per_s": "4.8e+11", "log10_rate_constant_per_s": {"rev-vdW-DF2": [7.1, 7.9, 8.5], "r²SCAN+rVV10": [6.9, 7.8, 8.4], "optB88-vdW": [6.4, 7.4, 8.0], "RPBE": [2.8, 4.4, 5.5], "range": [4.3, 3.5, 3.0], "range_without_RPBE": [0.7, 0.5, 0.5]}}, "backward": {"rev-vdW-DF2_zero_point_change_to_the_top_eV": -0.08, "rev-vdW-DF2_prefactor_over_the_top_at_300_°C_per_s": "5.5e+13", "log10_rate_constant_per_s": {"rev-vdW-DF2": [2.7, 4.7, 6.1], "r²SCAN+rVV10": [0.8, 3.1, 4.8], "optB88-vdW": [3.0, 5.0, 6.4], "RPBE": [7.7, 8.8, 9.6], "range": [6.9, 5.7, 4.8], "range_without_RPBE": [2.2, 1.9, 1.6]}}, "from_the_gas": {"about": "Of an ideal gas that is trapped at every collision, and then either leaves or takes this step, on 15 sites a nm². It assumes a free way to where the path begins, which may be a ready hole in the layer, so the real chance may be orders of magnitude lower.", "collisions_per_site_and_s_at_10_Pa": [14000.0, 13000.0, 12000.0], "log10_chance_per_collision_if_the_way_in_is_free": {"rev-vdW-DF2": [-5.9, -5.5, -5.1], "r²SCAN+rVV10": [-5.4, -5.0, -4.7], "optB88-vdW": [-5.8, -5.3, -5.0], "RPBE": [-15.6, -13.5, -11.9], "range": [10.2, 8.5, 7.2], "range_without_RPBE": [0.5, 0.5, 0.4]}}}, "in_rev-vdW-DF2": {"apart": {"CH3OH*": "it lies clear of the slab", "CH2OH*": "C to 2 Mo; H to 1 Mo; O to 1 Mo", "H*": "H to 3 Mo"}, "along_the_path": {"before": {"eV_against_the_top_on_the_structures_mesh": -0.61, "parting_C1–H2_Å": 1.11, "bonded": "no bond to the slab"}, "top": {"eV_against_the_top_on_the_structures_mesh": 0.0, "parting_C1–H2_Å": 1.55, "bonded": "C to 1 Mo; H to 2 Mo; H to 1 Mo"}, "after": {"eV_against_the_top_on_the_structures_mesh": -0.8, "parting_C1–H2_Å": 2.7, "bonded": "C to 2 Mo; H to 3 Mo; O to 1 Mo"}}, "at_the_top": {"bonds_to_the_slab_Å": {"C1–Mo(s)": [2.23], "H2–Mo(s)": [1.84, 2.15], "H4–Mo(s)": [2.07]}, "own_bonds_Å": {"C1–H3": 1.1, "C1–H4": 1.17, "C1–O5": 1.39, "O5–H6": 0.99}, "bader_charge_e": -0.41, "bader_charges_e": {"C1": 0.31, "H2": -0.17, "H3": 0.03, "H4": -0.02, "O5": -1.08, "H6": 0.52}, "work_function_eV": {"the_layer_alone": 3.07, "with_it": 3.24}, "wavenumbers_cm-1": "912i 82 110 187 222 324 395 549 715 994 1029 1129 1286 1347 1584 2129 3012 3352", "to_the_nearest_spectators_Å": ["H6–H(l) 2.19", "H6–H(l) 2.31", "H4–H(l) 2.41"], "structure_Å": "C1 0.00 0.00 2.05; H2 -1.21 0.29 1.13; H3 0.00 0.92 2.66; H4 1.07 -0.10 1.59; O5 -0.36 -1.07 2.86; H6 -0.43 -1.83 2.24; Mo(s) -0.01 -0.22 -0.17; Mo(s) -2.76 -0.28 -0.24; H(l) -1.08 -3.83 2.87; H(l) 1.34 -3.32 2.23; H(l) 2.78 0.69 3.09"}}, "notes": ["CH3OH* is bound differently on the clean face (O to 1 Mo), so the two faces' values are of unlike states.", "In RPBE the reactant lies above the free molecule at this structure, so barriers and rates from that state mean little there."], "run_times": ["a search for a fragment's layers with the learned potential PET-MAD (136 atoms): 2,316 s on 16 vCPUs (AMD EPYC).", "anneals by molecular dynamics, and relaxations with a learned potential, and not DFT (109 atoms): 113 s on one shared H100.", "relaxations with a learned potential, and not DFT (109 atoms): 2 s on one shared H100.", "rev-vdW-DF2 relaxation of a slab in our DFT code, 5 runs (109 atoms): 74 to 183 s each on 16 vCPUs (AMD EPYC).", "rev-vdW-DF2 single point on a slab in our DFT code, with a search for lower electronic states, 3 runs (109 to 115 atoms): 50 to 720 s each on 16 vCPUs (AMD EPYC, Intel Xeon).", "a search for a fragment's poses with the learned potential PET-MAD (70 atoms): 112 s on 16 vCPUs (AMD EPYC).", "a search for a step's saddles with the learned potential PET-MAD, 2 runs (70 to 115 atoms): 476 to 2,517 s each on 16 vCPUs (AMD EPYC, Intel Xeon).", "a search for a fragment's poses among spectators with the learned potential PET-MAD (115 atoms): 937 s on 16 vCPUs (AMD EPYC).", "rev-vdW-DF2 search for a saddle and its ends in our DFT code, with the learned potential PET-MAD choosing the steps (115 atoms): 2,166 s on 16 vCPUs (Intel Xeon).", "r²SCAN+rVV10 single point on a slab in our DFT code, with a search for lower electronic states, 2 runs (109 to 115 atoms): 133 to 181 s each on 16 vCPUs (AMD EPYC).", "optB88-vdW single point on a slab in our DFT code, with a search for lower electronic states, 2 runs (109 to 115 atoms): 53 to 92 s each on 16 vCPUs (AMD EPYC).", "RPBE single point on a slab in our DFT code, with a search for lower electronic states, 2 runs (109 to 115 atoms): 45 to 51 s each on 16 vCPUs (AMD EPYC).", "rev-vdW-DF2 force constants of an adsorbate by finite differences in our DFT code (115 atoms): 620 s on 16 vCPUs (AMD EPYC)."]}